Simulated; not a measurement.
{"material": "amorphous Hf₅₆Al₃₅Si₉ oxynitride with 30% N", "nominal_atomic_percent": {"Al": 13.53, "Hf": 21.65, "N": 18.4, "O": 42.94, "Si": 3.48}, "how_its_cells_were_made": "The learned potential PET-MAD-S 1.6 cooled 6 melts of about 100 atoms (starting temperature 4000 to 4400 K) at 88 to 260 K/ps, with its pressure corrected to DFT's, to 45% of their starting temperature, and then to 300 K in a few ps. VASP, in r²SCAN+rVV10 without spin, then relaxed each glass's atoms and volume at 0 K. Springs kept the hot anions from pairing. So fast a quench leaves more disorder than a real glass has, and the composition may really crystallise or unmix.", "cells": 6, "density": {"method": "The volume that VASP's r²SCAN+rVV10 gave after the learned potential's quench.", "known_error": "It was 4% from the measured density (root mean square) in 45 oxide glasses and dense films.", "g_per_cm3": 7.36}, "thermal_conductivity": {"method": "Calculated by the harmonic theory of Allen and Feldman, in r²SCAN+rVV10 without spin, by our plane-wave PAW DFT code. That relaxed each cell's atoms again at its volume, to 0.003 eV/Å, and found its force constants by perturbation theory, at 500 eV and Γ. They were interpolated to 4×4×4 wavevectors, with the long-ranged forces of the Born charges. A mode's diffusivity sums its couplings to the others by the heat flux, and we gave that sum's delta function a Gaussian's standard deviation of 1.3 to 1.4 meV, which is four spacings of the lower half of the modes. The modes have Bose–Einstein statistics, and the structure is frozen at every temperature. Anharmonicity, the long free paths of sound waves, any electrons' heat and a film's interfaces are left out.", "known_error": "It usually reads low, and it failed its check on films. For about 55 bulk oxide glasses at room temperature, it gave a median 0.8 of the measured value, and 0.65 to 1.1 for eight in ten. About a quarter of those were measured as diffusivities, which we multiplied by our own heat capacities. For 19 oxide and nitride films the median was 0.8 too, but that range was 0.5 to 1.6, and it predicted the changes between one laboratory's films no better than assuming none. In–Zn and In–Ga–Zn oxides read 0.45 to 0.75, and no oxide of Hf or Zr could be checked. Other temperatures are nearly unchecked, and the cold values can be much lower still, as Si₃N₄'s was at 100 K.", "numerical_tests": "In tests on three to fourteen oxide cells each, other k-points, a higher cutoff or HSE06 moved the value at 300 K by under 2%. Twice the atoms moved Al₂O₃'s by 2%, and SiO₂'s by −1 ± 8%. VASP's force constants, with our own sum, agreed within 3% in two cells.", "at_300_k_w_per_m_k": 0.808, "its_standard_error_over_the_cells": 0.01, "by_cell_at_300_k_w_per_m_k": {"1": 0.792, "2": 0.836, "3": 0.764, "4": 0.786, "5": 0.805, "6": 0.864}, "thermal_diffusivity_at_300_k_mm2_per_s": 0.331, "by_temperature_w_per_m_k": {"100 K": 0.359, "150 K": 0.515, "200 K": 0.641, "250 K": 0.737, "300 K": 0.808, "400 K": 0.901, "500 K": 0.954, "600 K": 0.987}}, "minimum_thermal_conductivity": {"method": "Cahill and Pohl's formula, for comparison, with the speeds of sound from Voigt's averages of VASP's r²SCAN+rVV10 elastic constants. For those a learned potential proposed how the ions follow a strain.", "known_error": "For about 75 oxides and nitrides, the value at 300 K was a median 1.0 times the measured one, and 0.7 to 1.6 for eight in ten. Such cells' Young's moduli average about a fifth under the measured ones, so the speeds are probably a tenth low.", "longitudinal_and_transverse_speeds_km_per_s": [5.52, 2.92], "at_300_k_w_per_m_k": 1.1, "at_high_temperature_w_per_m_k": 1.2}, "thermodynamics": {"method": "Our harmonic sums over the same r²SCAN+rVV10 modes of our DFT code, at constant volume.", "known_error": "They weren't checked against measurements. They leave out anharmonicity, expansion, the glass transition and the configurational entropy.", "heat_capacity_j_per_g_k": {"100 K": 0.125, "150 K": 0.193, "200 K": 0.251, "250 K": 0.296, "300 K": 0.331, "400 K": 0.379, "500 K": 0.407, "600 K": 0.425}, "vibrational_entropy_at_300_k_j_per_k_and_mole_of_atoms": 17.4, "zero_point_energy_mev_per_atom": 79.0}, "vibrations": {"method": "Our sums over the same harmonic r²SCAN+rVV10 modes and Allen–Feldman diffusivities of our DFT code, with the cells pooled. A participation ratio is 1 where all atoms share a mode's energy equally.", "known_error": "They weren't checked against measurements. In four cells of various glasses, VASP's wavenumbers agreed within about 5 cm⁻¹ (root mean square). So small a cell describes the lowest band poorly, and overstates a localised mode's participation ratio.", "columns": ["per cent of the modes", "their mean diffusivity in mm²/s", "per cent of the conductivity at 300 K", "their mean participation ratio at Γ", "per cent of the infrared intensity at Γ, by the Born charges of every cell"], "by_wavenumber_per_cm": {"0 to 100": [7.6, 0.569, 18.5, 0.18, 0.7], "100 to 200": [15.9, 0.33, 21.6, 0.25, 3.8], "200 to 300": [13.2, 0.309, 15.7, 0.37, 9.7], "300 to 400": [13.0, 0.318, 14.2, 0.37, 14.6], "400 to 500": [12.9, 0.31, 11.8, 0.35, 19.0], "500 to 600": [11.9, 0.286, 8.5, 0.32, 19.2], "600 to 700": [9.1, 0.287, 5.3, 0.28, 13.3], "700 to 800": [7.8, 0.233, 3.0, 0.22, 8.0], "800 to 900": [5.5, 0.17, 1.2, 0.13, 6.1], "900 to 1000": [2.4, 0.104, 0.2, 0.05, 3.9], "1000 to 1100": [0.7, 0.041, 0.0, 0.03, 1.4], "1100 to 1200": [0.1, 0.014, 0.0, 0.02, 0.3]}}, "dielectric_response": {"method": "Perturbation theory in r²SCAN+rVV10 by our DFT code, on a shifted 2×2×2 mesh, with the ions' part from the harmonic modes at Γ. One soft mode can dominate that part in a cell, so these are medians over every cell.", "known_error": "These weren't themselves checked against measurements. In 356 oxide cells both constants were a median 2% above those of a method in VASP, whose static constant erred by about 25% against measured oxides. That one was 1.6 to 1.8 times too high for five of nine films with much La or Zr, and only 0.4 to 0.6 of the four highest measured constants, those of Nb₂O₅, SrTa₂O₆, LaLuO₃ and a bismuth borate.", "electronic_dielectric_constant": 4.5, "static_dielectric_constant": 17.2, "mean_born_charges_e": {"Al": 2.93, "Hf": 4.69, "N": -2.86, "O": -2.35, "Si": 3.31}}, "notes_on_the_results": {"remarks": ["1 of the 6 melts showed Bragg peaks at first, and ended amorphous only when cooled again, faster."]}, "run_times": ["r²SCAN+rVV10 relaxation, perturbation theory with a field and Allen–Feldman sums in our DFT code, 6 runs (98 to 101 atoms): 606 to 781 s each on 16 vCPUs (AMD EPYC)."]}